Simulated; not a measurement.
{"formula": "AgScSnS3", "space_group": "Pnma", "property": "refractive index and optical absorption", "method": {"name": "r²SCAN by independent particles, moved to HSE06's gap, without excitons, local fields, phonons or spin–orbit coupling", "program": "dft", "known_error": "In our tests on 54 crystals with direct gaps over 1.2 eV, it missed the refractive index measured below the gap by 3% on average, while Abbe numbers were about a quarter too high, and absorption near the edge was often only half the measured."}, "notes": ["The onsets share the error of HSE06's gap. In our tests on 80 compounds of Cu or Ag, HSE06 missed the measured gap by 0.35 eV on average, and was usually too narrow.", "The remaining notes are on the crystal's structure and ground state.", "r²SCAN puts Cu's and Ag's filled d levels too high, so such a compound's gap is typically 0.6 to 1.1 eV too narrow, and can close."], "caution": "Some of these results are doubtful; see the notes after them.", "structure": {"cell": {"a": 12.917, "b": 3.841, "c": 10.905}, "sites": [["Ag", "4c", 0.0428, 0.25, 0.08], ["Sc", "4c", 0.4908, 0.25, 0.855], ["Sn", "4c", 0.267, 0.25, 0.4561], ["S", "4c", 0.1042, 0.25, 0.8541], ["S", "4c", 0.1307, 0.25, 0.2806], ["S", "4c", 0.3938, 0.25, 0.0589]], "relaxed_in": "r²SCAN", "starting_structure": "a calculated one from the Open Quantum Materials Database"}, "values": {"refractive_index_at_long_wavelengths": 2.91, "electronic_permittivity": 8.49, "refractive_index_at_589_nm": 3.35, "refractive_index_at_589_nm_by_polarisation": {"along a": 3.47, "along b": 3.27, "along c": 3.3}, "birefringence_at_long_wavelengths": 0.144, "birefringence_at_589_nm": 0.203, "abbe_number": null, "onset_of_direct_absorption_at_1_per_μm_eV": 2.33, "onset_above_band_gap_eV": 0.3, "onset_of_direct_absorption_at_10_per_μm_eV": 2.69, "direct_absorption_at_589_nm_per_μm": 0.036, "efficiency_of_an_ideal_solar_cell_0.5_μm_thick_by_direct_absorption_percent": 14.5}, "ground_state": {"method": "r²SCAN", "program": "dft", "energy_above_hull_meV_per_atom": 71, "magnetic_order": "none"}, "notes_on_the_results": {"notes": ["Every transition is moved up by 0.47 eV, which makes the least direct gap 2.03 eV, as in HSE06. That is also its band gap.", "The transition across r²SCAN's least direct gap, at Γ, is forbidden or nearly so: its Kane energy 2|p|²/m is under 0.01 eV. The first transition at that point whose mean Kane energy is 1 eV or more lies 0.39 eV higher.", "Some polarisation reaches 1 per μm at 2.31 eV, and at 2.41 eV all of them do, a spread of 0.10 eV. By axis, it is first reached at 2.33 eV along a, 2.41 eV along b and 2.31 eV along c.", "Up to 9 eV, the mean ε₂, smoothed by 0.1 eV, has a peak of 13 at 3.9 eV.", "Light of 589 nm lies above the direct gap, so the index there is the real part of a complex one, which we haven't tested and which can change fast with the wavelength. The mean index rises by 0.4973 from 656 to 486 nm, for an Abbe number of 4.7, which doesn't count, since the crystal absorbs at or near those wavelengths.", "Sunlight (AM1.5G) offers 13.8 mA/cm² above the band gap of 2.03 eV, of which a film 500 nm thick on a mirror, with no reflection at its front, absorbs 9.2. With only the radiative loss of a perfect absorber with that gap, a film's efficiency would be 14.5%."]}, "run_times": {"this_property": ["HSE06 single point with band energies (24 atoms, 24 k-points, bands at 6 k-points): 47 s on 32 vCPUs (Intel Xeon).", "r²SCAN single point with independent-particle optics (24 atoms, 40 k-points, 20-point k-mesh for the optics, 245 bands, k·p interpolation between the k-points): 3.0 min on 4 vCPUs (Intel Xeon).", "r²SCAN single point with independent-particle optics (24 atoms, 40 k-points, 1 k-point for the optics, 60 empty bands): 58 s on 4 vCPUs (Intel Xeon).", "Together these used 41 vCPU-minutes."]}}